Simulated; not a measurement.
{"conductor": "Al2Sc (C15)", "space_group": "Fd-3m (227)", "shape": "a free-standing wire along [110]", "atoms_in_the_bare_cut's_repeat": "Al22Sc11", "nominal_diameter_nm_at_r²SCAN's_lattice": 1.19, "series": ["The wires of Al2Sc (C15) along [110]", "Conductors' bare wires of about 1.25 nm in diameter"], "about": "The ballistic conductance counts the channels that are open along the current, with the atoms at rest. It's the most that this perfect periodic structure could pass, with ideal contacts, and isn't a resistivity: a real line conducts far less once it's longer than a mean free path, and roughness can scatter its surface's states most.", "method": "Plane-wave PAW DFT in VASP, in r²SCAN, PBEsol and RPBE, at 450 eV, with the datasets Al and Sc_sv, about 11 Å of vacuum and no dipole correction. The structure is r²SCAN's, and in PBEsol and RPBE it's scaled evenly to that method's own bulk volume, without being relaxed again. The self-consistent run, which gives the work function, has a Gaussian smearing of 0.06 eV, and k-points that span 60 Å or more. In its fixed potential we took the bands and their slopes at 36 k-points in r²SCAN, on a mesh that is 3 times as fine near the Fermi level. Our own script then continued each level linearly across its cell of that mesh, found the chemical potential at 300 K, and averaged the number of open channels over the electrons' energies. The bulk's values are calculated likewise, along the same direction. The nominal diameter and cross-section are those of a cylinder that holds the conductor's atoms at the bulk's mean volume for an atom. The excess energy is at 0 K, over as much of the bulk crystal as its atoms make. 1 fΩ m² is 10⁻¹⁵ Ω m², and one quantum is 77.5 µS.", "structure_found_by": "Of the round cuts of about this diameter through the crystal, we took the one that breaks the fewest bonds for its girth and keeps near the formula, by a count of bonds and not by DFT. It keeps r²SCAN's bulk lattice along its axis, in the shortest repeat. PBEsol relaxed all its atoms, both as cut and from a shaken start with no symmetry. The shaken one ended no lower, to within 10 meV, so r²SCAN then relaxed the other. Longer repeats and other packings weren't searched, so it needn't be the lowest form, and a real wire might reconstruct or break up. r²SCAN's relaxation has 0.1 eV of smearing, and k-points that span 80 Å or more. With those it also tried a start with parallel moments and one with mixed signs. The cell is 0.307 eV lower with moments, so it was relaxed again with them, and the other methods start from those. Each method's final run also started from larger moments, whose state is taken, with no further relaxation, if it's over 3 meV lower. Another magnetic order may be lower still.", "tests": "Our sums gave free electrons' exact conductance within 1% in one, two and three dimensions, but they can miscount at a node or a small gap, usually upwards, unless the mesh there is very fine. Several metals' bulk conductances are within about 1% of those that a second code, our DFT code, gave by another method, and CoSi's and CuAl2's within 3%. A finer mesh moved most tested bulks' by at most about 1%. In six wires, of Cu, Ru, Mo, NiAl, CoSi and NbAs, a cutoff of 600 eV, 5 Å more vacuum or denser k-points in the self-consistent run moved r²SCAN's conductance by at most 1.3%, its excess energy by 0.2% and its work function by 0.09 eV (2%). Two other settings matter more. ", "lab_check": "The conductance hasn't been checked against measurements. The work functions missed our check, on 24 clean faces of ten elements, in films of 1.5 nm or more, against Derry, Kern and Worth's recommended values (as arXiv:1902.07811 quotes them). On average r²SCAN's were 0.28 eV (5.9%) off, PBEsol's 0.20 eV (4.2%) and RPBE's 0.41 eV (8.7%), mostly too low, where our mark was 5%. Their changes between faces were 38 to 43% off, against a mark of 35%, though about 89% had the right sign.", "doubts": ["Some of these results are doubtful; see the notes after them."], "results": {"r²SCAN": {"ballistic_conductance_along": {"[110]": {"in_quanta_of_2e2_over_h": 3.26, "per_area_of_the_cross_section_per_fOhm_m2": 0.227, "the_bulk's_per_fOhm_m2": 0.544, "over_the_bulk's": 0.417, "quanta_with_the_chemical_potential_shifted_by_eV": {"-0.2": 5.76, "-0.1": 4.63, "+0.1": 2.39, "+0.2": 2.48}, "percent_in_the_up_spin": 53, "conductivity_over_the_bulk's_if_all_states_had_one_lifetime": 0.203}}, "density_of_states_at_the_chemical_potential_per_eV_and_atom_of_the_conductor": 0.504, "the_bulk's_density_of_states": 0.564, "work_function_eV": 3.91, "excess_energy_eV_per_atom": 0.593, "excess_energy_per_nominal_surface_J_m2": 1.57, "moments_in_the_atoms'_spheres_muB": {"least": -0.01, "most": 0.54, "sum": 3.74}}, "PBEsol": {"lengths_scaled_by": 0.9965, "ballistic_conductance_along": {"[110]": {"in_quanta_of_2e2_over_h": 4.84, "per_area_of_the_cross_section_per_fOhm_m2": 0.34, "the_bulk's_per_fOhm_m2": 0.545, "over_the_bulk's": 0.624, "quanta_with_the_chemical_potential_shifted_by_eV": {"-0.2": 4.63, "-0.1": 5.2, "+0.1": 3.97, "+0.2": 3.25}, "percent_in_the_up_spin": 60, "conductivity_over_the_bulk's_if_all_states_had_one_lifetime": 0.289}}, "density_of_states_at_the_chemical_potential_per_eV_and_atom_of_the_conductor": 0.901, "the_bulk's_density_of_states": 0.627, "work_function_eV": 3.91, "excess_energy_eV_per_atom": 0.613, "excess_energy_per_nominal_surface_J_m2": 1.64, "moments_in_the_atoms'_spheres_muB": {"least": 0.0, "most": 0.31, "sum": 2.0}}, "RPBE": {"lengths_scaled_by": 1.0119, "ballistic_conductance_along": {"[110]": {"in_quanta_of_2e2_over_h": 4.28, "per_area_of_the_cross_section_per_fOhm_m2": 0.292, "the_bulk's_per_fOhm_m2": 0.533, "over_the_bulk's": 0.547, "quanta_with_the_chemical_potential_shifted_by_eV": {"-0.2": 5.21, "-0.1": 5.11, "+0.1": 3.24, "+0.2": 2.9}, "percent_in_the_up_spin": 59, "conductivity_over_the_bulk's_if_all_states_had_one_lifetime": 0.267}}, "density_of_states_at_the_chemical_potential_per_eV_and_atom_of_the_conductor": 0.745, "the_bulk's_density_of_states": 0.631, "work_function_eV": 3.78, "excess_energy_eV_per_atom": 0.52, "excess_energy_per_nominal_surface_J_m2": 1.35, "moments_in_the_atoms'_spheres_muB": {"least": 0.0, "most": 0.4, "sum": 2.66}}}, "agreement_on_the_conductance_per_area": {"[110]": {"range_across_methods_as_percent_of_their_mean": 39, "it_is": "below the bulk's in every method"}}, "inside_the_wire": {"about": "In r²SCAN. The shares of the conductance along [110] weigh each state by its projections on the atoms' spheres, which favour d orbitals.", "a_bond_joins_atoms_of_the_ideal_cut_within_A": 3.76, "percent_of_the_bulk's_bonds_lost": 24, "mean_change_in_a_bond's_length_percent": -0.8, "widest_distance_across_between_nuclei_A": 11.2, "percent_of_atoms_that_lost_a_bond": 70, "percent_of_the_conductance_on_those": 69}, "structure_in_r²SCAN": {"repeat_A": [[5.3436, 0.0, 0.0]], "currents'_directions": {"[110]": [1.0, 0.0, 0.0]}, "atoms_A": [["Sc", 0.0, 6.488, 9.296], ["Al", 2.672, 5.035, 9.827], ["Al", 4.018, 5.79, 12.028], ["Al", 1.326, 5.79, 12.028], ["Sc", 2.672, 8.075, 10.399], ["Al", 2.672, 6.583, 7.693], ["Sc", 0.0, 3.593, 10.353], ["Al", 0.0, 8.103, 12.115], ["Al", 1.317, 4.211, 7.659], ["Al", 4.026, 4.211, 7.659], ["Al", 2.672, 3.477, 11.95], ["Al", 0.0, 9.513, 9.822], ["Al", 4.001, 8.91, 7.528], ["Al", 1.343, 8.91, 7.528], ["Sc", 0.0, 6.589, 6.128], ["Sc", 2.672, 7.955, 13.604], ["Sc", 2.672, 1.913, 9.314], ["Al", 0.0, 6.422, 14.344], ["Sc", 0.0, 3.38, 13.498], ["Al", 0.0, 1.838, 7.626], ["Al", 1.394, 10.371, 11.953], ["Al", 3.949, 10.371, 11.953], ["Sc", 2.672, 4.96, 14.538], ["Al", 2.672, 7.805, 5.387], ["Sc", 2.672, 11.016, 9.15], ["Sc", 2.672, 4.944, 5.116], ["Al", 0.0, 3.492, 5.362], ["Al", 1.329, 1.185, 11.977], ["Al", 4.015, 1.185, 11.977], ["Al", 0.0, 0.574, 9.862], ["Al", 0.0, 11.24, 7.829], ["Sc", 2.672, 2.106, 6.127], ["Al", 2.672, 2.065, 14.167]], "their_moments_muB": [0.24, 0.01, -0.01, -0.01, 0.03, 0.0, 0.36, 0.01, -0.01, -0.01, -0.01, 0.02, 0.0, 0.0, 0.39, 0.24, 0.33, -0.01, 0.43, -0.01, 0.0, 0.0, 0.47, 0.01, 0.08, 0.49, 0.0, 0.0, 0.0, 0.03, 0.02, 0.53, 0.02]}, "notes_on_the_results": {"doubts": ["It has moments in r²SCAN, unlike the bulk in these runs. r²SCAN tends to overestimate a metal's moments, so they may be too large or spurious."]}, "run_times": ["r²SCAN relaxation of a bulk crystal, in VASP, 2 runs (6 atoms): 50 to 64 s each on 16 vCPUs (AMD EPYC, Intel Xeon).", "r²SCAN bands of a bulk crystal, in VASP (6 atoms): 195 s on 32 vCPUs (AMD EPYC).", "PBEsol relaxation of a bulk crystal, in VASP, 2 runs (6 atoms): 15 to 39 s each on 16 vCPUs (AMD EPYC, Intel Xeon).", "PBEsol bands of a bulk crystal, in VASP (6 atoms): 81 s on 32 vCPUs (AMD EPYC).", "RPBE relaxation of a bulk crystal, in VASP, 2 runs (6 atoms): 19 to 61 s each on 16 vCPUs (Intel Xeon).", "RPBE bands of a bulk crystal, in VASP (6 atoms): 93 s on 32 vCPUs (AMD EPYC).", "PBEsol relaxation of a wire, in VASP, 2 runs (33 atoms): 541 to 596 s each on 32 vCPUs (AMD EPYC).", "r²SCAN relaxation of a wire, in VASP, 2 runs (33 atoms): 1,065 to 1,968 s each on 32 vCPUs (AMD EPYC).", "r²SCAN single point of a wire, in VASP, 3 runs (33 atoms): 882 to 2,300 s each on 32 vCPUs (AMD EPYC, Intel Xeon).", "r²SCAN relaxation of a wire, in VASP, which ended unfinished (33 atoms): 2,745 s on 32 vCPUs (AMD EPYC).", "r²SCAN bands of a wire, in VASP (33 atoms): 5,480 s on 32 vCPUs (AMD EPYC).", "r²SCAN single point of a bulk crystal, in VASP (6 atoms): 273 s on 16 vCPUs (Intel Xeon).", "PBEsol bands of a wire, in VASP (33 atoms): 3,146 s on 32 vCPUs (AMD EPYC).", "PBEsol single point of a wire, in VASP (33 atoms): 370 s on 32 vCPUs (AMD EPYC).", "PBEsol single point of a bulk crystal, in VASP (6 atoms): 105 s on 16 vCPUs (Intel Xeon).", "RPBE bands of a wire, in VASP (33 atoms): 2,735 s on 32 vCPUs (AMD EPYC).", "RPBE single point of a wire, in VASP (33 atoms): 548 s on 32 vCPUs (AMD EPYC).", "RPBE single point of a bulk crystal, in VASP (6 atoms): 98 s on 16 vCPUs (AMD EPYC)."]}